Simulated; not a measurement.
{"formula": "Ti3WC4", "space_group": "I4/mmm", "property": "orbital make-up of the electronic states", "method": {"name": "r²SCAN, with Löwdin's projections of the states", "program": "our DFT code", "known_error": "In our tests on 61 crystals, our DFT code and VASP agreed within 0.05 eV on a centre and 1 point on a share nine times in ten, but another choice of orbitals often changes a share by 10 to 60% of itself, and typically moves a centre by 0.1 eV, or by 0.3 for an early metal's d and 0.7 for a metal's p."}, "notes": ["Our DFT code projects the states on free atoms' orbitals, made orthogonal by Löwdin's method, and our own script averages over energy, so counts and shares are approximate.", "A shell's centre is the mean energy of the middle 80% of its filled states, over all its element's atoms, and its marks are the means around their 10% and 90% points. Its count includes its share of the bonds, so a formally empty shell has one too.", "Energies are from the Fermi level, and states are counted down to −17 eV. A shell may have gaps between its marks, so its centre is a mean and needn't be a level. Weight in a distant band can pull a mark far out, and the centre too.", "Densities of states are of both spins, and are converged to about 5%, except beside narrow peaks and in dips. Those at the Fermi level are averaged over about 0.1 eV, so beside a steep edge they take in its tail.", "The rest of the states lies in shells that aren't named, such as most elements' outer s, or in no orbital, as between the atoms. Most metals' empty p shells aren't projected on, so their neighbours' counts and shares take in part of that weight.", "These states are calculated without spin–orbit coupling, which would split W 5d."], "values": {"filled_shells": {"Ti 3d": {"electrons_per_atom": 2.7, "centre_eV": -3.85, "lower_mark_eV": null, "upper_mark_eV": -1.2}, "W 5d": {"electrons_per_atom": 4.6, "centre_eV": null, "lower_mark_eV": null, "upper_mark_eV": -1.6}, "C 2p": {"electrons_per_atom": 3.4, "centre_eV": -4.11, "lower_mark_eV": -6.2, "upper_mark_eV": -1.8}}, "states_at_the_fermi_level_per_eV_per_atom": 0.27, "mean_states_per_eV_per_atom_in_ranges_from_the_fermi_level": {"−1.5 to 0 eV": 0.2, "−0.3 to 0 eV": 0.3, "0 to 0.3 eV": 0.26, "0 to 1.5 eV": 0.4}, "shares_at_the_fermi_level_percent": {"Ti 3d": 46, "C 2p": 26, "W 5d": 24, "the rest": 3}, "states_at_the_fermi_level_per_eV_per_atom_of_its_element": {"Ti 3d": 0.33, "W 5d": 0.52, "C 2p": 0.14}}, "structure": {"cell": {"a": 4.32, "c": 8.66}, "sites": [["Ti", "2a", 0, 0, 0], ["Ti", "4d", 0, 0.5, 0.25], ["W", "2b", 0, 0, 0.5], ["C", "4c", 0, 0.5, 0], ["C", "4e", 0, 0, 0.2488]], "relaxed_in": "r²SCAN", "starting_structure": "a calculated one from the Alexandria database"}, "ground_state": {"method": "r²SCAN", "program": "our DFT code", "energy_above_hull_meV_per_atom": 15, "magnetic_order": "none"}, "notes_on_the_results": {"notes": ["Part of W 5d lies far down, among the s bands, which pull its lower mark down to −10.4 eV, and can pull its centre too, which comes out at −4.99 eV, so neither is given as a value.", "Part of Ti 3d lies far down, among the s bands, which pull its lower mark down to −9.2 eV, so that isn't given as a value.", "Within 1.5 eV of the Fermi level the density of states, per eV and atom and averaged over about 0.1 eV, is highest (0.61) at the upper end of that range. Within 1.5 eV of the Fermi level it is lowest (0.13) at −1.30 eV."]}, "run_times": {"this_property": ["Our DFT code, r²SCAN single point with density of states (8 atoms, 9×9×9 k-mesh, 17×17×17 k-mesh for the density of states): 9 s on 16 vCPUs (AMD EPYC)."]}}